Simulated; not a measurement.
{"material": "amorphous Al₅₂Si₃₅Hf₁₃ oxynitride with 50% N", "nominal_atomic_percent": {"Al": 21.74, "Hf": 5.43, "N": 29.1, "O": 29.1, "Si": 14.63}, "how_its_cells_were_made": "The learned potential PET-MAD-S 1.6 cooled 6 melts of about 100 atoms (starting temperature 3800 to 4200 K) at 84 to 93 K/ps, with its pressure corrected to DFT's, to 45% of their starting temperature, and then to 300 K in a few ps. VASP, in r²SCAN+rVV10 without spin, then relaxed each glass's atoms and volume at 0 K. Springs kept the hot anions from pairing. So fast a quench leaves more disorder than a real glass has, and the composition may really crystallise or unmix.", "cell": "Number 1 of 6. One cell's values scatter about the glass's.", "atoms_in_the_cell": {"Al": 22, "Hf": 6, "N": 30, "O": 30, "Si": 15}, "structure": {"method": "A learned potential's quench, last relaxed in r²SCAN+rVV10 by our DFT code.", "cubic_cell_side_angstrom": 10.613, "positions_angstrom": {"Al": [[2.51, 9.08, 7.61], [0.8, 8.24, 1.43], [4.35, 2.01, 3.57], [9.56, 10.36, 5.2], [6.4, 6.93, 0.52], [4.28, 7.7, 5.39], [6.7, 1.68, 9.32], [4.69, 4.42, 9.86], [0.09, 0.58, 2.23], [5.88, 10.02, 0.22], [5.0, 4.8, 2.25], [1.53, 10.39, 10.16], [9.43, 3.27, 9.2], [6.69, 6.76, 3.31], [4.44, 2.4, 7.19], [7.99, 5.77, 8.18], [3.12, 6.19, 7.61], [3.42, 2.31, 9.74], [7.99, 4.57, 4.02], [3.77, 8.46, 0.3], [9.33, 3.08, 1.73], [3.46, 7.01, 2.61]], "Hf": [[2.25, 3.57, 1.98], [7.51, 7.68, 6.0], [1.39, 1.91, 4.64], [9.38, 5.99, 1.07], [5.51, 9.42, 3.22], [2.29, 5.5, 4.75]], "N": [[3.23, 5.24, 2.8], [7.86, 2.97, 5.04], [5.15, 2.7, 9.28], [0.51, 3.95, 8.94], [8.15, 1.87, 2.52], [0.59, 0.46, 8.82], [10.34, 7.3, 2.53], [3.57, 1.96, 5.28], [7.06, 1.49, 7.45], [9.22, 7.1, 7.63], [1.35, 10.06, 1.39], [0.12, 0.47, 4.05], [10.57, 7.66, 10.31], [6.7, 6.16, 6.99], [2.52, 8.94, 9.53], [0.66, 2.34, 6.56], [5.68, 3.6, 6.58], [0.41, 6.41, 5.25], [5.19, 7.45, 2.22], [2.21, 10.54, 6.56], [2.21, 6.18, 9.28], [2.71, 1.47, 2.79], [8.32, 6.39, 4.43], [4.08, 5.86, 5.85], [6.01, 7.95, 4.63], [2.96, 3.89, 10.55], [2.68, 2.32, 8.05], [1.08, 7.97, 7.59], [8.01, 6.66, 9.89], [4.3, 9.99, 1.39]], "O": [[2.91, 7.49, 4.21], [0.33, 2.33, 1.74], [6.34, 4.98, 3.38], [5.49, 8.29, 10.34], [1.4, 3.78, 3.94], [2.77, 0.99, 0.04], [3.76, 8.0, 7.09], [8.23, 3.94, 7.9], [7.95, 0.1, 4.6], [9.52, 0.05, 6.91], [4.75, 0.47, 6.97], [0.79, 4.99, 0.88], [2.05, 4.82, 6.83], [7.65, 6.79, 1.79], [4.56, 5.34, 8.34], [5.92, 10.56, 9.11], [8.87, 9.47, 9.17], [9.14, 4.55, 2.65], [9.66, 8.46, 5.33], [6.89, 1.0, 0.35], [5.52, 5.3, 0.53], [8.94, 3.89, 0.17], [5.87, 1.11, 3.74], [6.84, 9.29, 6.95], [6.99, 9.79, 1.84], [2.51, 7.64, 1.28], [9.4, 10.6, 1.17], [4.52, 3.12, 2.23], [4.11, 9.77, 4.72], [8.86, 1.57, 9.23]], "Si": [[2.87, 0.31, 1.61], [1.57, 4.8, 10.05], [10.53, 7.4, 6.55], [1.4, 3.52, 7.55], [1.35, 7.61, 9.26], [7.49, 1.58, 4.06], [9.14, 7.84, 9.26], [9.55, 0.22, 8.49], [7.26, 2.97, 6.68], [7.94, 0.52, 1.52], [3.64, 0.33, 5.73], [5.33, 5.22, 6.79], [9.89, 7.02, 4.11], [6.26, 0.02, 7.5], [1.45, 1.13, 7.5]]}}, "density": {"method": "The volume that VASP's r²SCAN+rVV10 gave after the learned potential's quench.", "known_error": "It was 4% from the measured density (root mean square) in 45 oxide glasses and dense films.", "g_per_cm3": 4.15}, "thermal_conductivity": {"method": "Calculated by the harmonic theory of Allen and Feldman, in r²SCAN+rVV10 without spin, by our plane-wave PAW DFT code. That relaxed the cell's atoms again at its volume, to 0.003 eV/Å, and found its force constants by perturbation theory, at 500 eV and Γ. They were interpolated to 4×4×4 wavevectors, with the long-ranged forces of the Born charges. A mode's diffusivity sums its couplings to the others by the heat flux, and we gave that sum's delta function a Gaussian's standard deviation of 1.5 meV, which is four spacings of the lower half of the modes. The modes have Bose–Einstein statistics, and the structure is frozen at every temperature. Anharmonicity, the long free paths of sound waves, any electrons' heat and a film's interfaces are left out.", "known_error": "It usually reads low, and it failed its check on films. For about 55 bulk oxide glasses at room temperature, it gave a median 0.8 of the measured value, and 0.65 to 1.1 for eight in ten. About a quarter of those were measured as diffusivities, which we multiplied by our own heat capacities. For 19 oxide and nitride films the median was 0.8 too, but that range was 0.5 to 1.6, and it predicted the changes between one laboratory's films no better than assuming none. In–Zn and In–Ga–Zn oxides read 0.45 to 0.75, and no oxide of Hf or Zr could be checked. Other temperatures are nearly unchecked, and the cold values can be much lower still, as Si₃N₄'s was at 100 K.", "at_300_k_w_per_m_k": 1.04, "along_x_y_and_z_at_300_k_w_per_m_k": [1.01, 1.03, 1.08], "by_temperature_w_per_m_k": {"100 K": 0.391, "150 K": 0.619, "200 K": 0.799, "250 K": 0.936, "300 K": 1.04, "400 K": 1.17, "500 K": 1.25, "600 K": 1.31}}, "dielectric_response": {"method": "Perturbation theory in r²SCAN+rVV10 by our DFT code, on a shifted 2×2×2 mesh, with the ions' part from the harmonic modes at Γ. One soft mode can dominate that part in a cell.", "known_error": "These weren't themselves checked against measurements. In 356 oxide cells both constants were a median 2% above those of a method in VASP, whose static constant erred by about 25% against measured oxides. That one was 1.6 to 1.8 times too high for five of nine films with much La or Zr, and only 0.4 to 0.6 of the four highest measured constants, those of Nb₂O₅, SrTa₂O₆, LaLuO₃ and a bismuth borate.", "electronic_dielectric_constant": 3.7, "static_dielectric_constant": 10.6, "mean_born_charges_e": {"Al": 2.75, "Hf": 4.52, "N": -2.43, "O": -2.09, "Si": 3.18}}, "run_times": ["r²SCAN+rVV10 relaxation, perturbation theory with a field and Allen–Feldman sums in our DFT code (103 atoms): 463 s on 16 vCPUs (AMD EPYC)."]}